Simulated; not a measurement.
{"title": "Selective deposition: a molecule's loss from a full layer of CF₃COOH [trifluoroacetic acid] on bare W(110), by H₂ [hydrogen]", "notation": "A star marks what is bound to the surface. Where an atom or a bond is called the face's, it may be the layer's.", "scope": "Only a few sorts of loss were searched, and “the by-product” is whatever leaves the layer. The co-reactant has to react within the layer. Any that splits elsewhere on the metal and diffuses in is left out. No other isomer of what leaves was searched.", "series": [{"series": "Selective deposition: a molecule's loss from a layer of CF₃COOH [trifluoroacetic acid] on each surface, by H₂ [hydrogen]", "what_changes": "the surface"}, {"series": "Selective deposition: a molecule's loss from a layer of each inhibitor on bare W(110), by H₂ [hydrogen]", "what_changes": "the inhibitor"}, {"series": "Selective deposition: a molecule's loss from a layer of CF₃COOH [trifluoroacetic acid] on bare W(110), by each co-reactant", "what_changes": "the co-reactant"}], "method": {"slab": "The slab was cut from the bulk crystal, with 4 atomic layers. The lowest 2 are held at the bulk's places. Its pattern was then repeated in a wider cell. It carries a layer of C₂OF₃ and O from CF₃COOH, held by C–W and O–W bonds (CF₃COOH → C₂OF₃* + O* + ½ H₂), with 5 in the cell, or 3.4 per nm². Learned potentials proposed that packing, and it's full by our own criterion. For each sort of loss up to three molecules were tried, from the half that the potential finds better held (or the nearest pairs, for a disulfide), and the easiest is given. A weaker one may go sooner, and the last ones later. For this record DFT relaxed all but the 42 held atoms of the slab's 119 (W₈₄C₁₀O₁₀F₁₅), in a periodic cell of 12.94 by 12.94 Å at 118° (1.48 nm²) that is 25 Å high.", "dft": "Plane-wave PAW DFT, with a cutoff of 570 eV (around which the plane waves fade out), a 2×2 mesh of k-points shifted from Γ by 0.5 and 0.5 of a step, Gaussian smearing of 0.2 eV and a dipole correction. Each gas is one molecule in a box, at the same cutoff. Structures were converged on r²SCAN+rVV10's own forces, to 0.03 eV/Å unless a doubt says otherwise, by our optimiser, in which a learned potential only chooses the next point. Each energy is then a single point with a search for lower electronic states, magnetic ones included. The values in optB88-vdW, rev-vdW-DF2 and RPBE are such single points on r²SCAN+rVV10's structures, and not those methods' own minima or saddles. RPBE has no dispersion term, so can put a state that dispersion binds, as it does a large adsorbed molecule, far too high.", "search_for_poses": "The bound state is the lowest unreacted one that the searches for reactions met, so only places near the reacting sites were tried.", "search_for_reactions": "The sorts of reaction were chosen by rule, from the molecule's groups and the face's sites. Each was searched with the potential PET-MAD (PET-MAD-S 1.6, learned from r²SCAN without spin), with D3(BJ) added, from many docked starts at a few sites of each kind, by climbing from half-made bonds and by driving them. DFT followed the likeliest paths of the likeliest sorts, going by their tops and by how firmly their products are held. A product is its own path's unless its outcome says otherwise, and a lower one may lie at another site. A saddle has a negative curvature in DFT, and was followed down on both sides. No barrier was searched for between the gas, the bound state and a path's own start. A lower path, or another reaction altogether, may exist.", "warnings": "The optimiser's points go through the program's interface for dynamics, which can warn of a trajectory's energy whenever the search jumps to an unrelated structure. A real change of electronic state at a given structure shows against its single point, and is then listed as a doubt.", "states": "All of these are r²SCAN+rVV10's, unless a key names another method. An atom's number is its place in the cell, and a bonded neighbour is any atom within about 1.3 times the sum of the covalent radii, which at a saddle can be a mere contact. Energies count from the surface before the step, with any arriving gas far away. An imaginary wavenumber is from DFT's curvature along a direction that the optimiser's model gave, so its size is a lower limit. Where a molecule has no bound empty level, its LUMO is a state of its box. A d band's centre is taken from 10 eV below the Fermi level to 5 eV above. The dipole is the whole cell's, and is positive where its positive end is on top. Lists of vibrations hold the other atoms still, and so can give a smaller imaginary one. Positions are those of the molecule and the atoms that hold it, with the vacuum along +z."}, "known_errors": ["This method's transition states missed our check against measurements: r²SCAN+rVV10 put 18 of 19, mostly of small molecules on silicon and metals, lower against the gas than experiments do, and was off by 0.38 eV on average (76% of their mean size, or 3.7 decades in a rate at 250 °C), and rev-vdW-DF2 by 0.30 eV (59%). A second check judged r²SCAN+rVV10's mean errors by pass marks that we fixed beforehand. Its measurements are mostly of small molecules, and its desorptions mostly of weakly bound ones, near 200 K. The 55 free-energy barriers to desorption from metals were 22% off, mostly too high, which passes, but is no better than guessing one value for all (rev-vdW-DF2 was 30% off, mostly too low, and misses). Without Au and Ag r²SCAN+rVV10's error is 32%, which would miss. The 31 on bare oxides and graphite were 18% off, which passes (rev-vdW-DF2 was 29% off, and misses). The 20 prefactors of desorption were 1.5 decades off, mostly too high, which only just passes, but is no better than guessing one value for all. The 16 free-energy barriers to a first reaction on metals were 26% off, mostly too low, which misses (rev-vdW-DF2 was 26% off, mostly too low, and misses). The 14 free-energy barriers to a layer's decomposition on metals were 51% off, mostly too high, which misses, and is no better than guessing one value for all (rev-vdW-DF2 was 50% off, and misses). The worst was four times too high, in a perfect layer that left its fragments no free site, and 3 more layers gave no value. The 10 chances that a precursor reacts at a collision were 4.2 decades off, too high in 8, which misses, and is no better than guessing one value for all (rev-vdW-DF2 was 4.0 decades off, too high in 8, and misses). About half of those references are our estimates from the dose that saturates a face, whereas the calculation is for its best site. The 12 chances that H₂ or CH₄ reacts at a collision with a metal were 1.6 decades off, too high in 12, which passes (rev-vdW-DF2 was 1.0 decades off, too high in 10, and passes). The 43 full layers' densities were 27% off, which misses. On metals the outcome was right for 42 of 43 molecules that react on heating, and 18 of 27 that leave whole, which misses. Another 5 of its slowest cases hadn't ended. No rate was checked for a precursor of Mo, Ru or Hf, on a native oxide, or for any precursor on a layer.", "Outside the rates, energies are electronic ones, extrapolated to no smearing, with no zero-point, thermal or entropy terms and no spin–orbit coupling. They hold for this slab and coverage, and the slab's size wasn't varied for this case.", "The layer is one small, perfect patch, and its neighbours' rearranging adds noise to every energy. A molecule beside a gap, a step or an earlier loss may go much sooner. One that has made further bonds to the face or to its neighbours, which this layer leaves out, may go much later.", "These are calculated steps on ideal slabs, and no forecast of whether or where a film grows, even where the methods agree. A rule that we built on such steps called 22 of 50 published cases of selective deposition rightly (44%), where always saying “no selectivity” gets 25."], "doubts": ["Some of these results are doubtful; see the notes after them."], "binding": {"value": {"quantity": "adsorption energy, which is negative where it binds. With its sign turned it's the barrier to desorption, if none lies in the way of adsorption", "eV": {"r²SCAN+rVV10": -0.14, "optB88-vdW": 0.03, "rev-vdW-DF2": -0.02, "RPBE": 0.27}, "agreement": "The slab's 3 methods with dispersion lie on both sides of zero, and span 0.17 eV, or 121% of r²SCAN+rVV10's value. RPBE, without dispersion, has the opposite sign to r²SCAN+rVV10."}, "held_by": "2 bonds between its H and the face's W", "shortest_distances_Å": {"its H to the face's W": 1.9}, "its_most_stretched_bond": "H–H, by 15%", "states": {"the surface alone": {"bonded_neighbours_Å": {"W78": "O91 2.00, 10 W at 2.64 to 3.13"}, "bader_charges_e": {"W78": 0.37}, "work_function_eV": 5.98, "d_band_centres_from_the_fermi_level_eV": {"W78": -0.43}, "dipole_e_Å": -0.77}, "the free molecule": {"bonded_neighbours_Å": {"H120": "H121 0.74", "H121": "H120 0.74"}, "bader_charges_e": {"H120": 0.0, "H121": 0.0}, "homo_lumo_gap_eV": {"r²SCAN+rVV10": 10.91}}, "the bound molecule": {"bonded_neighbours_Å": {"W78": "H121 1.90, H120 1.91, O91 2.04, 10 W at 2.67 to 3.14", "H120": "H121 0.85, W78 1.91", "H121": "H120 0.85, W78 1.90"}, "bader_charges_e": {"W78": 0.46, "H120": -0.04, "H121": -0.04, "sum over the atoms from the gas": -0.08}, "work_function_eV": 5.89, "dipole_e_Å": -0.7}}, "vibrations": {"method": "r²SCAN+rVV10, harmonic, with imaginary wavenumbers written as negative", "moving_atoms": "H2", "zero_point_energy_less_the_reactants_eV": 0.13, "wavenumbers_per_cm": [2763, 1547, 852, 585, 487, 341]}, "positions_Å": "W78 -3.07 7.13 12.68; H120 -2.29 7.54 14.38; H121 -3.11 7.76 14.47"}, "reactions": [{"sort": "the group's replacement by the co-reactant", "equation": "C₂F₃O* + H₂ → C₂HF₃O + H*", "reacting_bonds": {"where_the_path's_search_began": "at a W atom bonded to one C and ten W, for the second molecule that was tried", "bonds_to_form": ["H121–C100"], "bonds_to_break": ["H120–H121"], "pairs_that_the_search_drew_together": ["H120–W82"], "bonds_free_to_break_or_stay": ["O99–W64", "O99–W81", "C100–W64", "C100–W65", "C100–W82"]}, "outcome": "Three saddles were found on the path. DFT relaxed another start at this site to a minimum with the by-product still adsorbed, and that gives the products on the surface. This path wasn't joined to it.", "values": [{"quantity": "barrier, from the bound molecule to the highest saddle", "eV": {"r²SCAN+rVV10": 0.03, "optB88-vdW": 0.09, "rev-vdW-DF2": 0.06, "RPBE": 0.05}, "agreement": "The slab's 3 methods with dispersion span 0.06 eV."}, {"quantity": "energy of the highest saddle, from the reactants apart", "eV": {"r²SCAN+rVV10": -0.1, "optB88-vdW": 0.11, "rev-vdW-DF2": 0.04, "RPBE": 0.32}, "agreement": "The slab's 3 methods with dispersion disagree on the sign, and span 0.21 eV, or 210% of r²SCAN+rVV10's value. RPBE, without dispersion, has the opposite sign to r²SCAN+rVV10."}, {"quantity": "largest rise to a saddle on the path itself, between the two states that give it in r²SCAN+rVV10", "definition": "The energy of saddle 3 less that of intermediate 3. It's the path's largest rise from a minimum to a later saddle.", "eV": {"r²SCAN+rVV10": 1.13, "optB88-vdW": 1.06, "rev-vdW-DF2": 1.05, "RPBE": 1.03}, "agreement": "The slab's 3 methods with dispersion span 0.08 eV, or 7% of r²SCAN+rVV10's value."}, {"quantity": "reaction energy with all the products on the surface, from the reactants apart", "eV": {"r²SCAN+rVV10": -0.71, "optB88-vdW": -0.48, "rev-vdW-DF2": -0.53, "RPBE": -0.28}, "agreement": "The slab's 3 methods with dispersion agree on the sign, and span 0.23 eV, or 32% of r²SCAN+rVV10's value. RPBE, without dispersion, has the same sign as r²SCAN+rVV10."}, {"quantity": "reaction energy with the by-product in the gas, from the reactants apart", "eV": {"r²SCAN+rVV10": 1.81, "optB88-vdW": 1.66, "rev-vdW-DF2": 1.59, "RPBE": 0.5}, "agreement": "The slab's 3 methods with dispersion agree on the sign, and span 0.22 eV, or 12% of r²SCAN+rVV10's value. RPBE, without dispersion, has the same sign as r²SCAN+rVV10."}, {"quantity": "desorption energy of the by-product, which includes the surface's relaxation afterwards, with no barrier searched for", "eV": {"r²SCAN+rVV10": 2.52, "optB88-vdW": 2.14, "rev-vdW-DF2": 2.12, "RPBE": 0.78}, "agreement": "The slab's 3 methods with dispersion agree on the sign, and span 0.40 eV, or 16% of r²SCAN+rVV10's value. RPBE, without dispersion, has the same sign as r²SCAN+rVV10."}], "notes": ["Where two minima follow each other on the path, the saddle between them wasn't located. They can differ in conformation or in bonding."], "states": [{"state": "the path's start", "is": "a minimum", "energy_eV": -0.14, "lengths_Å": {"H121–C100": 4.88, "H120–H121": 0.85, "H120–W82": 3.3, "O99–W64": 2.04, "O99–W81": 2.15, "C100–W64": 2.42, "C100–W65": 2.37, "C100–W82": 2.11}, "bonded_neighbours_Å": {"W64": "O99 2.04, C100 2.42, 10 W at 2.67 to 3.28", "W65": "O105 2.00, C100 2.37, 10 W at 2.64 to 3.20", "W81": "O99 2.15, 10 W at 2.56 to 3.22", "W82": "C100 2.11, 10 W at 2.64 to 3.28", "O99": "C100 1.46, W64 2.04, W81 2.15", "C100": "O99 1.46, C101 1.51, W82 2.11, W65 2.37, W64 2.42", "H120": "H121 0.85, W78 1.91", "H121": "H120 0.85, W78 1.90"}, "bader_charges_e": {"W64": 0.41, "W65": 0.64, "W81": 0.3, "W82": 0.28, "O99": -1.08, "C100": -0.23, "H120": -0.04, "H121": -0.04, "sum over the atoms from the gas": -0.08}, "work_function_eV": 5.89, "dipole_e_Å": -0.7, "other_bonds_since_the_reactants": "W78–H120 and W78–H121 formed"}, {"state": "saddle 1", "is": "a saddle", "energy_eV": -0.1, "lengths_Å": {"H121–C100": 4.84, "H120–H121": 1.05, "H120–W82": 3.0, "O99–W64": 2.04, "O99–W81": 2.14, "C100–W64": 2.42, "C100–W65": 2.37, "C100–W82": 2.11}, "angles_deg": {"H120–H121–C100": 14, "W64–C100–H121": 144, "W65–C100–H121": 94, "W82–C100–H121": 52}, "imaginary_wavenumber_per_cm": 656, "bonded_neighbours_Å": {"W64": "O99 2.04, C100 2.42, 10 W at 2.67 to 3.28", "W65": "O105 2.00, C100 2.37, 10 W at 2.64 to 3.19", "W81": "O99 2.14, 10 W at 2.56 to 3.24", "W82": "C100 2.11, 10 W at 2.65 to 3.28", "O99": "C100 1.45, W64 2.04, W81 2.14", "C100": "O99 1.45, C101 1.51, W82 2.11, W65 2.37, W64 2.42", "H120": "W78 1.83", "H121": "W78 1.79"}, "bader_charges_e": {"W64": 0.41, "W65": 0.64, "W81": 0.3, "W82": 0.3, "O99": -1.08, "C100": -0.23, "H120": -0.14, "H121": -0.13}, "work_function_eV": 5.93, "dipole_e_Å": -0.73, "other_bonds_since_the_reactants": "W78–H120 and W78–H121 formed"}, {"state": "intermediate 1", "is": "a minimum", "energy_eV": -1.07, "lengths_Å": {"H121–C100": 4.81, "H120–H121": 2.32, "H120–W82": 1.86, "O99–W64": 2.05, "O99–W81": 2.14, "C100–W64": 2.37, "C100–W65": 2.45, "C100–W82": 2.11}, "bonded_neighbours_Å": {"W64": "O99 2.05, C100 2.37, 10 W at 2.67 to 3.29", "W65": "O105 2.00, C100 2.45, 10 W at 2.63 to 3.20", "W81": "O99 2.14, 10 W at 2.57 to 3.23", "W82": "H120 1.86, C100 2.11, 10 W at 2.60 to 3.29", "O99": "C100 1.44, W64 2.05, W81 2.14", "C100": "O99 1.44, C101 1.52, W82 2.11, W64 2.37, W65 2.45", "H120": "W82 1.86, W66 1.87", "H121": "W78 1.93, W83 1.99, W66 2.02"}, "bader_charges_e": {"W64": 0.4, "W65": 0.64, "W81": 0.31, "W82": 0.44, "O99": -1.09, "C100": -0.18, "H120": -0.37, "H121": -0.43}, "work_function_eV": 5.97, "dipole_e_Å": -0.76, "other_bonds_since_the_reactants": "W66–H120, W66–H121, W78–H121 and W83–H121 formed"}, {"state": "saddle 2", "is": "a saddle", "energy_eV": -0.7, "lengths_Å": {"H121–C100": 4.71, "H120–H121": 2.4, "H120–W82": 1.8, "O99–W64": 2.05, "O99–W81": 2.15, "C100–W64": 2.4, "C100–W65": 2.35, "C100–W82": 2.13}, "angles_deg": {"H120–H121–C100": 27, "W64–C100–H121": 136, "W65–C100–H121": 82, "W82–C100–H121": 48}, "imaginary_wavenumber_per_cm": 612, "bonded_neighbours_Å": {"W64": "O99 2.05, C100 2.40, 10 W at 2.66 to 3.26", "W65": "O105 2.00, C100 2.35, 10 W at 2.64 to 3.21", "W81": "O99 2.15, 10 W at 2.55 to 3.23", "W82": "H120 1.80, C100 2.13, 10 W at 2.67 to 3.26", "O99": "C100 1.45, W64 2.05, W81 2.15", "C100": "O99 1.45, C101 1.51, W82 2.13, W65 2.35, W64 2.40", "H120": "W82 1.80", "H121": "W78 1.89, W83 2.03, W66 2.09"}, "bader_charges_e": {"W64": 0.4, "W65": 0.64, "W81": 0.29, "W82": 0.41, "O99": -1.08, "C100": -0.21, "H120": -0.35, "H121": -0.43}, "work_function_eV": 5.99, "dipole_e_Å": -0.78, "other_bonds_since_the_reactants": "W66–H121, W78–H121 and W83–H121 formed"}, {"state": "intermediate 2", "is": "a minimum", "energy_eV": -1.22, "lengths_Å": {"H121–C100": 4.56, "H120–H121": 3.52, "H120–W82": 1.83, "O99–W64": 2.03, "O99–W81": 2.14, "C100–W64": 2.39, "C100–W65": 2.29, "C100–W82": 2.14}, "other_bonds_since_the_reactants": "W66–H121, W77–H120 and W78–H121 formed"}, {"state": "intermediate 3", "is": "a minimum", "energy_eV": -1.26, "lengths_Å": {"H121–C100": 3.02, "H120–H121": 2.23, "H120–W82": 1.84, "O99–W64": 2.03, "O99–W81": 2.15, "C100–W64": 2.38, "C100–W65": 2.32, "C100–W82": 2.14}, "bonded_neighbours_Å": {"W64": "O99 2.03, C100 2.38, 10 W at 2.65 to 3.34", "W65": "O105 2.00, C100 2.32, 10 W at 2.63 to 3.23", "W81": "O99 2.15, 10 W at 2.55 to 3.23", "W82": "H120 1.84, H121 2.00, C100 2.14, 10 W at 2.61 to 3.34", "O99": "C100 1.46, W64 2.03, W81 2.15", "C100": "O99 1.46, C101 1.51, W82 2.14, W65 2.32, W64 2.38", "H120": "W82 1.84, W77 1.90", "H121": "W66 1.87, W82 2.00"}, "bader_charges_e": {"W64": 0.42, "W65": 0.65, "W81": 0.31, "W82": 0.57, "O99": -1.07, "C100": -0.22, "H120": -0.38, "H121": -0.41}, "work_function_eV": 6.03, "dipole_e_Å": -0.81, "other_bonds_since_the_reactants": "W66–H121, W77–H120 and W82–H121 formed"}, {"state": "saddle 3", "is": "a saddle", "energy_eV": -0.13, "lengths_Å": {"H121–C100": 1.56, "H120–H121": 1.89, "H120–W82": 1.82, "O99–W64": 2.09, "O99–W81": 2.2, "C100–W64": 2.54, "C100–W65": 2.24, "C100–W82": 2.22}, "angles_deg": {"H120–H121–C100": 104, "W64–C100–H121": 142, "W65–C100–H121": 101, "W82–C100–H121": 53}, "imaginary_wavenumber_per_cm": 940, "bonded_neighbours_Å": {"W64": "O99 2.09, C100 2.54, 10 W at 2.67 to 3.37", "W65": "O105 2.01, C100 2.24, 10 W at 2.65 to 3.22", "W81": "O99 2.20, 10 W at 2.55 to 3.22", "W82": "H121 1.77, H120 1.82, C100 2.22, 10 W at 2.59 to 3.37", "O99": "C100 1.44, W64 2.09, W81 2.20", "C100": "O99 1.44, C101 1.53, W82 2.22, W65 2.24, W64 2.54", "H120": "W82 1.82, W77 1.88", "H121": "W82 1.77"}, "bader_charges_e": {"W64": 0.32, "W65": 0.64, "W81": 0.25, "W82": 0.44, "O99": -1.11, "C100": -0.03, "H120": -0.37, "H121": -0.1}, "work_function_eV": 5.93, "dipole_e_Å": -0.72, "other_bonds_since_the_reactants": "W77–H120 formed"}, {"state": "the path's end", "is": "a minimum", "energy_eV": -0.53, "lengths_Å": {"H121–C100": 1.15, "H120–H121": 1.8, "H120–W82": 1.83, "O99–W64": 2.05, "O99–W81": 2.23, "C100–W64": 2.58, "C100–W65": 2.38, "C100–W82": 2.35}, "bonded_neighbours_Å": {"W64": "O99 2.05, C100 2.58, 10 W at 2.66 to 3.36", "W65": "O105 2.01, C100 2.38, 10 W at 2.68 to 3.22", "W81": "O99 2.23, 10 W at 2.55 to 3.20", "W82": "H120 1.83, H121 2.03, C100 2.35, 10 W at 2.60 to 3.36", "O99": "C100 1.45, W64 2.05, W81 2.23", "C100": "H121 1.15, O99 1.45, C101 1.53, W82 2.35, W65 2.38, W64 2.58", "H120": "W82 1.83, W77 1.87", "H121": "C100 1.15, W82 2.03"}, "bader_charges_e": {"W64": 0.35, "W65": 0.59, "W81": 0.27, "W82": 0.29, "O99": -1.1, "C100": 0.03, "H120": -0.4, "H121": 0.01}, "work_function_eV": 5.91, "dipole_e_Å": -0.71, "other_bonds_since_the_reactants": "W77–H120 and W82–H121 formed"}, {"state": "the surface after the step", "is": "a minimum", "lengths_Å": {"H120–W82": 1.9}, "bonded_neighbours_Å": {"W64": "10 W at 2.60 to 3.15", "W65": "O105 1.98, 10 W at 2.64 to 3.18", "W81": "H120 1.89, 10 W at 2.61 to 3.23", "W82": "H120 1.90, 10 W at 2.64 to 3.21", "H120": "W81 1.89, W82 1.90"}, "bader_charges_e": {"W64": 0.04, "W65": 0.39, "W81": 0.19, "W82": 0.15, "H120": -0.45}, "work_function_eV": 5.83, "dipole_e_Å": -0.65, "other_bonds_since_the_reactants": "W81–H120 formed"}, {"state": "the leaving gas", "is": "a molecule of C₂HOF₃", "lengths_Å": {"H121–C100": 1.11}, "bonded_neighbours_Å": {"O99": "C100 1.19", "C100": "H121 1.11, O99 1.19, C101 1.54", "H121": "C100 1.11"}, "bader_charges_e": {"O99": -1.11, "C100": 1.15, "H121": 0.06}, "homo_lumo_gap_eV": {"r²SCAN+rVV10": 4.24}}, {"state": "the products together on the surface", "bonded_neighbours_Å": {"W64": "O99 2.08, C100 2.56, 10 W at 2.66 to 3.29", "W65": "O105 2.00, C100 2.49, 10 W at 2.65 to 3.20", "W81": "O99 2.20, 10 W at 2.59 to 3.22", "W82": "H121 2.02, H120 2.04, C100 2.30, 10 W at 2.64 to 3.29", "O99": "C100 1.43, W64 2.08, W81 2.20", "C100": "H121 1.16, O99 1.43, C101 1.53, W82 2.30, W65 2.49, W64 2.56", "H120": "W66 1.89, W82 2.04, W78 2.07", "H121": "C100 1.16, W82 2.02"}, "bader_charges_e": {"W64": 0.34, "W65": 0.59, "W81": 0.27, "W82": 0.22, "O99": -1.11, "C100": 0.07, "H120": -0.44, "H121": -0.01}, "work_function_eV": 5.83, "dipole_e_Å": -0.64}], "vibrations_at_its_top": {"method": "r²SCAN+rVV10, harmonic, with imaginary wavenumbers written as negative", "moving_atoms": "C2H2F3O", "zero_point_energy_less_the_reactants_eV": 0.05, "wavenumbers_per_cm": [1815, 1686, 1210, 1148, 1109, 938, 846, 785, 710, 632, 612, 577, 521, 481, 402, 395, 335, 240, 202, 151, 85, 58, 50, -657]}, "positions_Å": {"saddle 1": "W64 2.39 3.79 12.70; W65 2.12 6.44 12.64; W78 -3.06 7.14 12.68; W81 -0.20 2.69 12.66; W82 -0.41 5.49 12.59; O99 1.00 3.60 14.19; C100 0.94 5.06 14.16; C101 1.17 5.53 15.58; F102 0.97 6.85 15.69; F103 0.33 4.92 16.43; F104 2.42 5.26 16.02; H120 -2.02 7.49 14.15; H121 -2.97 7.89 14.30", "the surface after the step": "W64 2.36 3.78 12.58; W65 2.12 6.47 12.62; W81 -0.22 2.75 12.65; W82 -0.31 5.45 12.63; H120 -0.24 4.10 13.97"}}], "rates": {"about": "Rates are by transition-state theory, from each named method's energies on r²SCAN+rVV10's structures, with a value for each temperature. The spread is the range of the methods' logarithms. rev-vdW-DF2 and optB88-vdW are close kin, so their agreement shows little. Gases are ideal, with their translation, rigid rotation, symmetry number and spin. Calculated vibrations are r²SCAN+rVV10's harmonic ones, of the whole molecule and of the surface's light atoms that it engages. A small imaginary one counts as real, and any under 50 cm⁻¹ is raised to that. Every site is taken to cover 0.2 nm², to match the calculated one, to ignore its neighbours and to trap each molecule that strikes it while it's empty. Desorption follows from that by detailed balance. “At once” marks a constant over kT/h, about 10¹³ s⁻¹, where this theory fails and no spread is given. A reaction's rate is how fast an unreacted site is converted for good, if that were its only reaction. A layer's group that leaves as a molecule counts as lost only once it's in the gas. The rate includes the wait for a molecule, so it can't exceed the collisions, and methods that all reach that limit may still differ on the barrier. Tunnelling, other conformers and a weakly bound molecule's free gliding are left out, so the spread isn't the whole error. These are single steps on an ideal face, and not rates of growth.", "celsius": [150, 250, 350, 450], "gas_pressure_Pa": 10, "log10_collisions_with_a_site_per_second": [5.3, 5.2, 5.2, 5.1], "the_whole_molecule": {"vibrations": "calculated", "entropy_of_adsorption_J_per_mol_K_at_250_C_and_1_bar": -122, "desorption": {"log10_rate_constant_per_second": {"r²SCAN+rVV10": ["at once", "at once", "at once", "at once"], "rev-vdW-DF2": ["at once", "at once", "at once", "at once"], "optB88-vdW": ["at once", "at once", "at once", "at once"]}}, "log10_share_of_sites_taken_if_it_did_not_react": {"r²SCAN+rVV10": [-9.5, -9.6, -9.8, -9.8], "rev-vdW-DF2": [-10.8, -10.7, -10.7, -10.6], "optB88-vdW": [-11.4, -11.2, -11.1, -11.0], "spread": [1.9, 1.6, 1.3, 1.2]}}, "reactions": [{"equation": "C₂F₃O* + H₂ → C₂HF₃O + H*", "note": "Its path passes through a minimum at -1.26 eV in r²SCAN+rVV10, and its rate includes the wait there, with another state's vibrations standing in for that minimum's.", "vibrations": "calculated", "over_its_transition_state_from_the_bound_molecule": {"log10_rate_constant_per_second": {"r²SCAN+rVV10": ["at once", "at once", "at once", "at once"], "rev-vdW-DF2": ["at once", "at once", 13.1, 13.1], "optB88-vdW": [12.7, 12.8, 12.8, 12.9]}}, "log10_reverse_rate_constant_per_second": {"r²SCAN+rVV10": [7.4, 8.6, 9.4, 10.0], "rev-vdW-DF2": [7.9, 9.0, 9.8, 10.3], "optB88-vdW": [7.7, 8.8, 9.6, 10.1], "spread": [0.5, 0.4, 0.4, 0.3]}, "desorption_of_its_by_product": {"log10_prefactor_per_second_at_250_C": 19.0, "arrhenius_activation_energy_eV_at_250_C": {"r²SCAN+rVV10": 2.48, "rev-vdW-DF2": 2.08, "optB88-vdW": 2.1}, "log10_rate_constant_per_second": {"r²SCAN+rVV10": [-10.5, -4.9, -1.1, 1.7], "rev-vdW-DF2": [-5.8, -1.1, 2.1, 4.4], "optB88-vdW": [-6.0, -1.2, 2.0, 4.3], "spread": [4.7, 3.8, 3.2, 2.7]}}, "log10_chance_that_a_colliding_molecule_reacts_before_it_leaves": {"r²SCAN+rVV10": [-19.3, -15.0, -12.1, -10.1], "rev-vdW-DF2": [-16.8, -13.0, -10.4, -8.6], "optB88-vdW": [-17.6, -13.6, -10.9, -9.0], "spread": [2.5, 2.0, 1.7, 1.5]}, "log10_rate_per_site_per_second": {"r²SCAN+rVV10": [-18.7, -11.5, -7.1, -4.9], "rev-vdW-DF2": [-13.3, -7.8, -5.2, -3.4], "optB88-vdW": [-13.1, -8.4, -5.8, -3.9], "spread": [5.6, 3.7, 1.9, 1.5]}}]}, "notes_on_the_results": {"doubts": ["The layer is crowded, in that its weakest molecule gains 0.9 eV less than a lone one in r²SCAN+rVV10. Any one molecule's loss can relieve that, so a fast loss may only thin the layer."]}, "run_times": ["r²SCAN+rVV10 relaxation, with the learned potential PET-MAD choosing the steps, 11 runs (114 to 121 atoms): 219 to 1,039 s each on 16 vCPUs (AMD EPYC, Intel Xeon).", "r²SCAN+rVV10 single point, with a search for lower electronic states, 28 runs (114 to 121 atoms): 1,065 to 4,510 s each on 16 vCPUs (AMD EPYC, Intel Xeon).", "r²SCAN+rVV10 relaxation of a molecule in the DFT code, with the learned potential PET-MAD choosing the steps, 3 runs (2 to 7 atoms): 11 to 26 s each on 8 vCPUs (AMD EPYC).", "r²SCAN+rVV10 single point of a molecule in the DFT code, with a search for lower electronic states, 3 runs (2 to 7 atoms): 14 to 24 s each on 8 vCPUs (AMD EPYC).", "search for the step's paths with the learned potential PET-MAD and D3(BJ) (121 atoms): 2,852 s on 32 vCPUs (AMD EPYC).", "r²SCAN+rVV10 search for saddles and their ends in the DFT code, with the learned potential PET-MAD choosing the steps, 6 runs (121 atoms): 4,542 to 19,757 s each on 16 vCPUs (AMD EPYC, Intel Xeon).", "anneals by molecular dynamics, and relaxations with a learned potential, and not DFT, 2 runs (114 atoms): 16 to 56 s each on one shared H100.", "rev-vdW-DF2 single point of a molecule in the DFT code, with a search for lower electronic states, 3 runs (2 to 7 atoms): 11 to 40 s each on 8 vCPUs (AMD EPYC, Intel Xeon).", "optB88-vdW single point of a molecule in the DFT code, with a search for lower electronic states, 3 runs (2 to 7 atoms): 9 to 39 s each on 8 vCPUs (AMD EPYC, Intel Xeon).", "RPBE single point of a molecule in the DFT code, with a search for lower electronic states, 3 runs (2 to 7 atoms): 6 to 23 s each on 8 vCPUs (AMD EPYC, Intel Xeon).", "rev-vdW-DF2 single point, with a search for lower electronic states, 2 runs (119 to 121 atoms): 535 to 997 s each on 16 vCPUs (AMD EPYC, Intel Xeon).", "optB88-vdW single point, with a search for lower electronic states, 2 runs (119 to 121 atoms): 791 to 923 s each on 16 vCPUs (Intel Xeon).", "RPBE single point, with a search for lower electronic states, 2 runs (119 to 121 atoms): 490 to 499 s each on 16 vCPUs (AMD EPYC).", "rev-vdW-DF2 single points on 9 structures in the DFT code, with a search for lower electronic states (121 atoms): 7,983 s on 16 vCPUs (Intel Xeon).", "optB88-vdW single points on 9 structures in the DFT code, with a search for lower electronic states (121 atoms): 5,678 s on 16 vCPUs (AMD EPYC).", "RPBE single points on 9 structures in the DFT code, with a search for lower electronic states (121 atoms): 6,333 s on 16 vCPUs (Intel Xeon).", "rev-vdW-DF2 single points on 8 structures in the DFT code, with a search for lower electronic states (121 atoms): 5,345 s on 16 vCPUs (AMD EPYC).", "optB88-vdW single points on 8 structures in the DFT code, with a search for lower electronic states (121 atoms): 5,538 s on 16 vCPUs (Intel Xeon).", "RPBE single points on 8 structures in the DFT code, with a search for lower electronic states (121 atoms): 3,905 s on 16 vCPUs (AMD EPYC).", "r²SCAN+rVV10 force constants by finite differences in the DFT code, 6 runs (114 to 121 atoms): 826 to 3,064 s each on 16 vCPUs (AMD EPYC, Intel Xeon).", "r²SCAN+rVV10 force constants by finite differences in the DFT code, 2 runs (2 to 7 atoms): 23 to 149 s each on 8 vCPUs (AMD EPYC)."]}